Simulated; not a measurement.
{"formula": "YbRh3B2", "space_group": "P6/mmm", "property": "electron–phonon coupling and superconductivity", "method": {"name": "An attempt at harmonic phonons and their coupling to the electrons by linear response in r²SCAN, without spin–orbit coupling, and then at the isotropic Eliashberg equations, with an assumed μ* of 0.13, the conventional value (arXiv:cond-mat/9604124), which we take at the phonons' root mean square energy", "program": "dft", "known_error": "In our tests on 39 superconductors it gave 0.3 to 5.5 times the measured transition temperature, and typically 1.3 times, on 20 its λ was typically 1.5 times the value inferred from experiment, and a few metals that hardly superconduct, or don't, got transitions of up to 12 K, but no crystal in those tests has f electrons among its bands."}, "notes": ["The DFT code relaxed the crystal again in r²SCAN, where its volume is the same. Linear response gave its harmonic phonons and their coupling to the electrons, on a mesh that stands for a supercell 17 Å wide. The electrons' smearing of 0.4 eV, with which the phonons were calculated, can hide a weak charge-density wave. For the sums over the Fermi surface, the phonons and their coupling were interpolated onto a much denser mesh.", "The remaining notes are on the crystal's structure and ground state.", "r²SCAN binds trivalent Yb too weakly, by about 0.6 eV for each Yb atom beyond its usual error, and divalent YbCl₂ by 0.4, in our tests against measurement. It also puts Yb's filled 4f levels too high, which narrows the gap of a compound of divalent Yb or closes it."], "caution": "The crystal's structure or ground state is in some doubt; see the notes after the results.", "structure": {"cell": {"a": 5.532, "c": 2.936}, "sites": [["Yb", "1a", 0, 0, 0], ["Rh", "3g", 0.5, 0, 0.5], ["B", "2c", "1/3", "2/3", 0]], "relaxed_in": "r²SCAN", "starting_structure": "a calculated one from the Materials Project"}, "values": {"electron_phonon_coupling_lambda": null, "superconducting_temperature_K": null}, "ground_state": {"method": "r²SCAN", "program": "dft", "energy_above_hull_meV_per_atom": 0, "magnetic_order": "antiferromagnetic", "kind_of_order_is_decided_in_this_method": false}, "notes_on_the_results": {"notes": ["No value is given. The ground state has moments, which a run in PBEsol didn't keep, and this calculation is of the crystal without them.", "Its λ differs by 87% between two sets of meshes. There were 5 runs, in which the phonons' mesh, the k-points and the Fermi surface's mesh stood for supercells of the following widths. At 11, 33 and 88 Å, the interpolated phonons lacked their usual correction, and λ was 2.59. At 15, 29 and 117 Å, the interpolated phonons lacked their usual correction, and λ was 0.081. At 17, 33 and 100 Å, the Fermi surface wasn't well resolved, and λ was 0.64. At 17, 33 and 133 Å, the interpolated phonons lacked their usual correction, and λ was 0.64. At 17, 33 and 177 Å, the run lacked the memory. The run's numbers follow all the same. They may be far off.", "Coupling: λ = 0.64, with 0.22 states per eV per atom at r²SCAN's Fermi level. The density of states is averaged over much less than 0.1 eV, and a mean over that range differs from it. The phonons that couple have a logarithmic mean of 31.3 meV and a root mean square of 42.5 meV, so λ⟨ω²⟩ = 1155 meV². That product goes inversely as the mass of the atoms that move, so it weighs light atoms most, and compares the strength of scattering only between crystals of like masses. The highest phonon is 86.5 meV.", "Phonons under 23.2 meV give half of λ. By wavevector, the 4% of the zone that couples most strongly gives half. The three lowest of the 18 branches give 4%. By the atoms that move, Yb gives 0.03, Rh gives 0.33 and B gives 0.28.", "Transition: the isotropic Eliashberg equations give 6.2 K with an assumed repulsion of μ* = 0.13 at the phonons' root mean square energy, 8.9 K with 0.10 and 4.1 K with 0.16. McMillan's formula gives 7.3 K, and Allen and Dynes's 7.5 K.", "The anisotropic equations, which let the gap vary over the Fermi surface as it can in a clean crystal, and follow the density of states away from the Fermi level, weren't settled.", "The coupling makes the electrons 1 + λ = 1.64 times as heavy, and with that their heat capacity over the temperature is γ = 5.21 mJ/(mol K²) per formula unit. The bands alone give a plasma energy of E = 2.9 eV and a Fermi speed of v = 0.44 × 10⁶ m/s, in the mean over directions. Without defects, the London penetration depth is then ħc√(1 + λ)/E = 86 nm. Mitrović's fit gives a superconducting gap of Δ = 0.955 meV for the isotropic transition, and so a coherence length of ħv/(πΔ(1 + λ)) = 58.4 nm.", "With an eighth of the points on the mesh for the Fermi surface, λ comes out 6% higher, and the transition 1.6 K higher. That is usually mostly the coarser mesh's own error, and no error bar. The full mesh's density of states is within 3% of the converged one. These numbers are from the run at 17, 33 and 133 Å. The usual correction of the interpolated phonons, from a finer mesh of k-points, couldn't be had, so they are interpolated plainly, which can put λ a fifth or more off.", "r²SCAN treats the f electrons of Yb as ordinary band electrons, which is wrong where they are nearly localised. Their repulsion, which is left out, makes them heavier, and can break pairs or bind them without phonons, so the real heat capacity and transition may be quite different. Semilocal functionals put Yb's filled 4f levels too high, which makes metals of some of its compounds that are really insulators, and this may be one. Spin–orbit coupling is left out, which may matter with Yb.", "The remaining notes are on the crystal's structure and ground state.", "The magnetic order is undecided, since the lowest states are too close to rank with confidence. DFT often gives a metal weak moments that the real one lacks, so this one's may not be real.", "Spin–orbit coupling takes the ground state's density of states at the Fermi level from 0.65 to 1.09 per eV per atom. So large a change may come from a sharp peak, and is then unreliable."]}, "run_times": {"this_property": ["r²SCAN single point, 2 runs (6 atoms): 8 s (128 k-points) and 13 s (1,377 k-points) on 4 vCPUs (Intel Xeon).", "r²SCAN relaxation (6 atoms, 637 k-points, 4 steps): 21 s on 4 vCPUs (Intel Xeon).", "r²SCAN DFPT electron–phonon coupling with its ground state, Boltzmann resistivity and Eliashberg equations (6 atoms, 432 k-points, 16-point q-mesh, 8,192-point fine k- and q-mesh): 2.3 h on 16 vCPUs (Intel Xeon).", "r²SCAN DFPT electron–phonon coupling with its ground state, Boltzmann resistivity and Eliashberg equations, 3 runs (6 atoms): from 2.7 h (432 k-points, 54-point q-mesh, 11,664-point fine k- and q-mesh) to 6.4 h (432 k-points, 54-point q-mesh, 27,648-point fine k- and q-mesh) on 60 vCPUs (Intel Xeon), summing to 13 h.", "r²SCAN DFPT electron–phonon coupling with its ground state, Boltzmann resistivity and Eliashberg equations, out of memory (6 atoms, 432 k-points, 54-point q-mesh): 2.0 h on 60 vCPUs (Intel Xeon).", "Together these used 918 vCPU-hours.", "Of these, the runs added for the Boltzmann equation for a metal (methods run: r²SCAN, r²SCAN DFPT) used 409 vCPU-hours.", "Of these, the runs added for Eliashberg theory (methods run: r²SCAN DFPT) used 508 vCPU-hours.", "A calculation may also rest on runs that weren't added for it."]}}